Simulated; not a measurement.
{"formula": "MnN", "space_group": "Fm-3m", "property": "dilute substitutional solute", "of": {"solute": "Cu"}, "method": {"name": "r²SCAN supercell, relaxed in a fixed cell and corrected for its strain", "program": "dft", "known_error": "In pure non-magnetic metals, plain r²SCAN missed 22 measured heats of solution by 0.13 eV on average and up to 0.5, 32 changes of volume by 0.6 Å³ and up to 3.8, with transition metals' the worst, and 18 bindings with a vacancy by 0.07 eV and up to 0.2, and all three heats at saturation were 0.3 to 0.7 eV too high; no compound was checked; no magnet was checked in this functional."}, "notes": ["One atom of Cu took the place of one of Mn or N in an antiferromagnetic supercell of 72 atoms that repeats every 9.3 Å, and the atoms were relaxed in the fixed cell. Each of two unlike sites was calculated.", "The remaining notes are on the crystal's structure and ground state.", "r²SCAN can give a metal moments that are too large, or that the real one lacks, and can choose the wrong order.", "r²SCAN's large moments on Mn made several metals' volumes over 5% too large in our tests."], "caution": "The crystal's structure or ground state is in some doubt; see the notes after the results.", "structure": {"cell": {"a": 4.188}, "sites": [["Mn", "4a", 0, 0, 0], ["N", "4b", 0.5, 0.5, 0.5]], "relaxed_in": "r²SCAN", "starting_structure": "a calculated one from the Materials Project"}, "values": {"replaces": "Mn", "heat_of_solution_from_its_element_eV": 1.86, "chemical_potential_of_the_replaced_atom_for_that_heat_from_its_element_eV": -0.57, "heat_of_solution_at_saturation_eV": 1.86, "change_of_volume_Å3_per_solute_atom": -1.2, "solute_moment_μB": 0.3}, "ground_state": {"method": "r²SCAN", "program": "dft", "energy_above_hull_meV_per_atom": 0, "magnetic_order": "antiferromagnetic"}, "notes_on_the_results": {"notes": ["Its heat of solution on Mn is 1.86 eV, counted from fcc Cu (space group Fm-3m). By these energies the host can't form from its gas at 1000 K and 1 bar, so that is in the growth that needs the least of it, with a chemical potential, counted from the element at 0 K, of −0.57 eV for Mn, in equilibrium with solid Mn₃N₂ from the Materials Project. The heat would be 3.39 eV on N. None of the compounds of Cu that were calculated would form first in that growth, so the heat at saturation is the same. The higher the heat at saturation, the less dissolves.", "With the Cu on Mn, relaxing moves the nearest atoms: 6 N by 0.08 Å outwards on average. The Cu stays on the site, and as nearest neighbours has 6 N at 2.13 to 2.20 Å. By the cell's stress and the host's bulk modulus, each atom of Cu would shrink the crystal by 1.2 Å³, or 14% of a mean atom's volume. The Cu has a moment of 0.31 μB. A real solute's may fluctuate or be screened, which this calculation can't show, and its size and heat depend on it. The cell has a net moment of 4.69 μB, along the solute's.", "On N the Cu would change the volume by +7.7 Å³, has next to no moment, and has 6 Mn at 2.27 Å.", "No site between the atoms was calculated. Each cell was relaxed again after the Cu had been pushed 0.3 Å off its place, so that no symmetry could hold it. That gained no more than 0.02 eV. A lower form may still have been missed. Zero-point motion and the entropy of vibrations are left out.", "The remaining notes are on the crystal's structure and ground state.", "In its magnetic order, a distortion strains the crystal by up to 1.0%, which is averaged out in the structure that is given."]}, "run_times": {"this_property": ["Choice of a supercell: 3 s on 16 vCPUs (AMD EPYC).", "r²SCAN single point (4 atoms, 4,320 k-points, spin-polarised): 32 s on 16 vCPUs (AMD EPYC).", "r²SCAN single point, 2 runs (4 atoms, 4,320 k-points, spin-polarised): 4 s each on one H100 GPU.", "r²SCAN single point, 6 runs (72 atoms, spin-polarised): from 59 s (3×3×3 k-mesh) to 6.6 min (240 k-points) on 16 vCPUs (AMD EPYC), summing to 17 min.", "r²SCAN relaxation in a fixed cell, 6 runs (72 atoms, 3×3×3 k-mesh, spin-polarised): from 52 s (4 steps) to 3.1 min (5 steps) on 16 vCPUs (AMD EPYC), summing to 12 min.", "Together these used 7.7 vCPU-hours and 8 s of an H100.", "Its runs, timed or not, include those on the perfect crystal, but not any shared ones behind its elements' energies and its competing phases."]}}